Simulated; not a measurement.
{"formula": "Gd3Ni8Al", "space_group": "P6_3/mmc", "property": "plasma frequency and Fermi velocity", "method": {"name": "r²SCAN", "program": "The DFT code and BoltzTraP2 26.3.1", "known_error": "In our tests on 28 metals, its plasma frequencies missed the measured ones by 13% in the median and were mostly too high, most of all in the magnets Fe and FeSn, at 1.7 and 2.6 times the measured."}, "notes": ["BoltzTraP2 interpolated the bands from 5772 irreducible k-points. The sums over the Fermi surface are at 300 K, without spin–orbit coupling. The plasma frequency is Drude's, unscreened. All electrons are taken to have one mean free path λ, which isn't calculated. Correlations that make electrons heavier are left out.", "These are the figures of the magnetic order that is given, and can change much with that order.", "The remaining notes are on the crystal's structure and ground state.", "r²SCAN can give a metal moments that are too large, or that the real one lacks, and can choose the wrong order."], "caution": "The crystal's structure or ground state is in some doubt; see the notes after the results.", "structure": {"cell": {"a": 5.047, "c": 15.99}, "sites": [["Gd", "2c", "1/3", "2/3", 0.25], ["Gd", "4f", "1/3", "2/3", 0.0461], ["Ni", "2b", 0, 0, 0.25], ["Ni", "2d", "1/3", "2/3", 0.75], ["Ni", "12k", 0.1685, 0.337, 0.6267], ["Al", "2a", 0, 0, 0]], "relaxed_in": "r²SCAN", "starting_structure": "a calculated one from the Open Quantum Materials Database"}, "values": {"plasma_frequency_eV": 2.45, "rms_fermi_velocity_1e5_m_per_s": 2.13, "resistivity_times_mean_free_path_1e-16_ohm_m2": 21.7, "lowest_plasma_frequency_eV": 2.14, "highest_plasma_frequency_eV": 2.98, "resistivity_times_mean_free_path_along_best_axis_1e-16_ohm_m2": 15.6, "resistivity_times_mean_free_path_along_worst_axis_1e-16_ohm_m2": 26.9, "spin_polarisation_of_current_percent": -28}, "ground_state": {"method": "r²SCAN", "program": "dft", "energy_above_hull_meV_per_atom": 49, "magnetic_order": "ferrimagnetic", "kind_of_order_is_decided_in_this_method": false}, "notes_on_the_results": {"notes": ["The plasma frequency is 2.14 eV in the ab plane and 2.98 along c, with a root mean square of 2.45.", "The resistivity times λ is 26.9 × 10⁻¹⁶ Ω m² in the ab plane and 15.6 along c, with a harmonic mean of 21.7.", "The mean plasma frequency is 1.47 eV for the majority spin and 1.96 eV for the minority spin, which add in squares. In these sums the two spins have 0.54 and 0.20 states per eV and atom, with root-mean-square velocities of 1.50 and 3.29 × 10⁵ m/s. With one relaxation time, the current's spin polarisation is 28%, in favour of the minority spin.", "The remaining notes are on the crystal's structure and ground state.", "The magnetic order is undecided, since the lowest states are too close to rank with confidence."]}, "run_times": {"this_property": ["r²SCAN single point with band energies, 81 runs (24 atoms, 400 k-points, spin-polarised): from 43 s (bands at 24 k-points) to 5.8 min (bands at 156 k-points) on 16 vCPUs, summing to 3.6 h.", "BoltzTraP2, band interpolation and Boltzmann transport, 6 runs (24 atoms): from 6 s (29 bands, 24 irreducible k-points) to 66 s (32 bands, 2,187 irreducible k-points) on 4 vCPUs (AMD EPYC), summing to 1.9 min.", "BoltzTraP2, band interpolation and Boltzmann transport (24 atoms, 33 bands, 5,772 irreducible k-points): 4.6 min on 32 vCPUs (AMD EPYC).", "Together these used 61 vCPU-hours."]}}